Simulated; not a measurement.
{"formula": "Na2NiO3", "space_group": "Fddd", "property": "band gap", "method": {"name": "HSE06, without phonons or spin–orbit coupling, but for the values that name the coupling", "program": "dft", "known_error": "In our tests on eight compounds of Cr, Fe, Co or Ni without moments, HSE06's gap was always wider than the measured one, by 0.5 to 2.3 eV, about as much as it lay above plain r²SCAN's."}, "notes": ["If this gap lies between the filled and the empty d levels of Ni, HSE06 may overstate it, since in pyrite it sets such levels over 1 eV farther apart than GW does (Zhang and Jiang, 2021, Front. Chem. 9, 747972).", "HSE06's band edges were sought on its k-mesh, at points where the ground state's bands lie at or near their edges, and where its own levels pointed to a narrower gap. So a place that symmetry doesn't fix is usually taken from those bands, and is only rough.", "Coordinates of k are in the reciprocal axes of the conventional cell."], "caution": "The crystal's structure or ground state is in some doubt; see the notes after the results.", "values": {"band_gap_eV": 2.52, "gap_type": "indirect", "valence_top_at": "Γ", "conduction_bottom_at": "near k = (0.6, 0, 0)", "least_direct_gap_eV": 2.7, "least_direct_gap_at": "near k = (0.55, 0, 0)", "band_gap_with_spin_orbit_eV": 2.52}, "structure": {"origin_choice": 2, "cell": {"a": 6.253, "b": 8.578, "c": 17.617}, "sites": [["Na", "16g", 0.125, 0.125, 0.0473], ["Na", "16g", 0.125, 0.125, 0.3688], ["Ni", "16g", 0.125, 0.125, 0.5413], ["O", "16e", 0.4308, 0.125, 0.125], ["O", "32h", 0.0995, 0.3497, 0.7181]], "relaxed_in": "r²SCAN+U (U = 2.4 eV on Ni)", "starting_structure": "a guess, made by putting other elements into another crystal's structure, and relaxing or resizing it with learned potentials"}, "ground_state": {"method": "r²SCAN+U", "program": "dft", "energy_above_hull_meV_per_atom": 30, "band_gap_eV": 1.5, "magnetic_order": "none"}, "notes_on_the_results": {"notes": ["Spin–orbit coupling doesn't change the gap in r²SCAN on this structure, and so is taken not to change HSE06's.", "The remaining notes are on the crystal's structure and ground state.", "Another structure of this formula, one from the Materials Project in space group C2/m, lies 8 meV per atom below the crystal."]}, "run_times": {"this_property": ["HSE06 single point with band energies (24 atoms, 75 k-points, bands at 9 k-points): 73 s on 16 vCPUs (Intel Xeon).", "r²SCAN single point (24 atoms, 48 k-points): 14 s on 4 vCPUs (Intel Xeon).", "r²SCAN single point (24 atoms, 189 k-points): 11 s on 16 vCPUs (Intel Xeon).", "r²SCAN single point with band energies (24 atoms, 48 k-points, bands at 60 k-points): 8 s on 16 vCPUs (Intel Xeon).", "r²SCAN single point with band energies, 2 runs (24 atoms, 48 k-points): 15 s (bands at 10 k-points) and 28 s (bands at 21 k-points) on 4 vCPUs (Intel Xeon).", "r²SCAN+SOC single point with band energies (24 atoms, 48 k-points, with a search for the band edges over many further k-points): 30 s on 16 vCPUs (Intel Xeon).", "Together these used 36 vCPU-minutes.", "Of these, the runs added for a hybrid functional (methods run: HSE06) used 19 vCPU-minutes.", "Of these, the runs added for a study of the band edges with spin–orbit coupling (methods run: r²SCAN, r²SCAN+SOC) used 17 vCPU-minutes.", "A calculation may also rest on runs that weren't added for it."]}}